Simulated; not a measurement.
{"formula": "Ti5Ge", "space_group": "P-62m", "property": "relaxed structure and formation energy", "method": {"name": "r²SCAN", "program": "dft", "known_error": "On alloys and other crystals with few anions or none in our tests, it missed measured formation enthalpies by 0.05 eV per atom and volumes by 1.5% on average. Its competing phases and elements may have used any of our builds. Put on one zero, their energies agreed within 0.13 meV per atom in nine of ten, but about one magnetic run in fifty ended in another state."}, "notes": ["A learned potential took the relaxation's first steps, and DFT finished it. No distortion of lower symmetry was looked for, except any that an order of spins or orbitals brings, so the crystal may be unstable against one.", "The hull is built from a list of measured and predicted phases of these elements, in the same method. Most of those were relaxed by a learned potential and then loosely by DFT, which in a few left the potential's cell as it was.", "In our tests the cohesive energies of 22 transition metals missed by 0.4 eV per atom on average, and a compound carries its elements' errors in proportion.", "The states at the Fermi level are averaged over about 0.1 eV.", "A label such as Ti1 counts that element's sites, in the structure's order.", "The formation energy is relative to ω-Ti (lower in r²SCAN than its usual form) and diamond Ge.", "Our list of phases has no other structure of this formula, so none was compared."], "caution": "Some of these results are doubtful; see the notes after them.", "values": {"formation_energy_eV_per_atom": -0.23, "energy_above_hull_meV_per_atom": 105, "cohesive_energy_eV_per_atom": 4.78, "band_gap_eV": 0.0, "states_at_fermi_level_per_eV_per_atom": 0.87, "unenhanced_sommerfeld_coefficient_mJ_per_K2_per_mol_of_atoms": 2.05, "density_g_per_cm3": 5.22, "volume_Å3_per_atom": 16.53, "magnetic_order": "antiferromagnetic", "kind_of_order_is_decided_in_this_method": false, "net_moment_μB_per_formula_unit": 0.0, "dimensions_of_bonding": 3, "is_polar": false, "nearest_neighbours_Å": {"Ti–Ti": 2.7, "Ti–Ge": 2.77}, "neighbours": {"Ti1": "9 Ti (6 at 2.87 and 3 at 2.88 Å) and 3 Ge at 2.88 Å [anticuboctahedron]", "Ti2": "10 Ti (2 at 2.70, 4 at 2.87 and 4 at 2.98 Å) and 2 Ge at 2.77 Å [anticuboctahedron]", "Ge": "12 Ti (6 at 2.77 and 6 at 2.88 Å) [anticuboctahedron]"}, "lowest_mixture_of_other_formulas": [{"formula": "Ti2Ge", "space_group": "P-62m", "share_of_atoms": 0.5, "formation_energy_eV_per_atom": -0.67, "structure_is_from": "Alexandria"}, {"formula": "Ti", "share_of_atoms": 0.5}], "energy_above_that_mixture_meV_per_atom": 105}, "structure": {"cell": {"a": 4.995, "c": 4.59}, "sites": [["Ti", "2c", "1/3", "2/3", 0], ["Ti", "3g", 0.3116, 0, 0.5], ["Ge", "1a", 0, 0, 0]], "relaxed_in": "r²SCAN", "before_relaxation": {"source": "a calculated one from the Open Quantum Materials Database", "space_group": "P-62m", "cell": {"a": 4.99, "c": 4.58}, "sites": [["Ti", "2c", "1/3", "2/3", 0], ["Ti", "3g", 0.3142, 0, 0.5], ["Ge", "1a", 0, 0, 0]]}}, "notes_on_the_results": {"notes": ["The magnetic order is undecided, since the lowest states are too close to rank with confidence. DFT often gives a metal weak moments that the real one lacks, so this one's may not be real.", "In its magnetic order, a distortion strains the crystal by up to 0.7% and shifts atoms by up to 0.03 Å, which is averaged out in the structure that is given."]}, "run_times": {"relaxation_and_ground_state": ["The learned potential PET-MAD, first guess at the structure, which DFT may not use (6 atoms): 11 s on 4 vCPUs (AMD EPYC).", "r²SCAN single point, 24 runs: from 7 s (6 atoms, 392 k-points, light settings) to 96 s (12 atoms, 192 k-points, spin-polarised, light settings) on 4 vCPUs, summing to 13 min.", "r²SCAN single point (12 atoms, 550 k-points, spin-polarised): 31 s on 16 vCPUs (AMD EPYC).", "r²SCAN relaxation (6 atoms, 8×8×8 k-mesh, 6 steps): 16 s on 4 vCPUs (Intel Xeon).", "r²SCAN relaxation, 2 runs (spin-polarised): 14 s (6 atoms, 1,100 k-points, 5 steps) and 93 s (12 atoms, 550 k-points, 7 steps) on 16 vCPUs (AMD EPYC).", "r²SCAN single point with band energies (12 atoms, 550 k-points, bands at 212 k-points, spin-polarised): 62 s on 16 vCPUs (AMD EPYC).", "Together these used 1.8 vCPU-hours."]}}